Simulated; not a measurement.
{"formula": "Zn2Sn3O8", "space_group": "C2/m", "property": "band gap", "method": {"name": "HSE06, without phonons or spin–orbit coupling, but for the values that name the coupling", "program": "dft", "known_error": "In our tests on 31 oxides and halides of Zn, Cd, Ga, In, Ge, Sn or Sb, HSE06's gap was nearly always narrower than the measured one, by 0.55 eV on average."}, "notes": ["The change that spin–orbit coupling makes to the gap is from HSE06 made self-consistent with it.", "Coordinates of k are in the reciprocal axes of the conventional cell."], "values": {"band_gap_eV": 3.13, "gap_type": "indirect", "valence_top_at": "zone-boundary point k = (0, 0, 0.5)", "conduction_bottom_at": "Γ", "least_direct_gap_eV": 3.25, "least_direct_gap_at": "Γ", "band_gap_with_spin_orbit_eV": 3.13, "least_direct_gap_with_spin_orbit_eV": 3.25}, "structure": {"cell": {"a": 10.149, "b": 6.315, "c": 5.4, "beta": 111.95}, "sites": [["Zn", "4i", 0.3298, 0, 0.8698], ["Sn", "2a", 0, 0, 0], ["Sn", "4h", 0, 0.262, 0.5], ["O", "4i", 0.115, 0, 0.7416], ["O", "4i", 0.3823, 0, 0.2626], ["O", "8j", 0.1106, 0.2366, 0.2538]], "relaxed_in": "r²SCAN", "starting_structure": "a calculated one from the Alexandria database"}, "ground_state": {"method": "r²SCAN", "program": "dft", "energy_above_hull_meV_per_atom": 84, "band_gap_eV": 1.98, "band_gap_with_spin_orbit_eV": 1.98, "magnetic_order": "none"}, "run_times": {"this_property": ["HSE06 single point with band energies, 2 runs (13 atoms): 10 s (3×3×3 k-mesh, bands at 1 k-point) and 19 s (60 k-points, bands at 3 k-points) on 16 vCPUs (AMD EPYC).", "HSE06+SOC single point with band energies (13 atoms, 3×3×3 k-mesh, bands at 1 k-point): 75 s on 16 vCPUs (AMD EPYC).", "Together these used 28 vCPU-minutes."]}}